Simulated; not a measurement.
{"series": "Ir in silicides, on a non-metal's site", "what_changes": "the host", "about": "These values are gathered from the members' own records, and the series may have further members that aren't given here. A pair of members is compared in the methods that have both. The methods disagree on it if two put it in opposite orders, each by more than any stated margin, and it's otherwise too close to tell if one is within that margin. Signs are counted likewise. A percentage is null where the mean size is within the margin. Agreement between methods doesn't show that they're right.", "quantities": [{"quantity": "the solution energy from the guest's element, with the replaced atom going to its own pure element, in eV", "methods_and_checks": [{"for": ["C49 TiSi₂ (Si site)", "TiSi (Si site)", "TiSi₂ (Si site)", "Ti₅Si₃ (Si site)", "CoSi₂ (Si site)", "NiSi (Si site)", "NiSi₂ (Si site)", "Ni₂Si (Si site)", "Ni₃Si (Si site)", "ZrSi₂ (Si site)", "NbSi₂ (Si site)", "MoSi₂ (Si site)", "Mo₃Si (Si site)", "CsCl-type RuSi (Si site)", "RhSi (Si site)", "Pd₂Si (Si site)", "TaSi₂ (Si site)", "WSi₂ (Si site)"], "about": "Calculated in the DFT code at 0 K, at r²SCAN's structures, which began from a learned potential's search. The other methods are single points. These solution energies haven't been checked against measurements."}, {"for": ["VSi₂ (Si site)", "CoSi (Si site)"], "about": "The other methods are single points. These solution energies haven't been checked against measurements."}], "members": [{"member": "C49 TiSi₂ (Si site)", "r²SCAN": -0.6, "PBEsol": -0.33, "RPBE": -0.6, "optB86b-vdW": -0.44}, {"member": "TiSi (Si site)", "r²SCAN": 0.69, "PBEsol": 1.06, "RPBE": 0.66, "optB86b-vdW": 0.81}, {"member": "TiSi₂ (Si site)", "r²SCAN": 0.88, "PBEsol": 1.16, "RPBE": 0.84, "optB86b-vdW": 0.93}, {"member": "Ti₅Si₃ (Si site)", "r²SCAN": 0.77, "RPBE": 0.74, "optB86b-vdW": 0.79}, {"member": "VSi₂ (Si site)"}, {"member": "CoSi (Si site)"}, {"member": "CoSi₂ (Si site)", "r²SCAN": 0.74, "PBEsol": 1.01, "RPBE": 0.7, "optB86b-vdW": 0.81}, {"member": "NiSi (Si site)", "r²SCAN": 2.11, "PBEsol": 2.33, "RPBE": 1.94, "optB86b-vdW": 2.08}, {"member": "NiSi₂ (Si site)", "note": "Its own record lists a doubt.", "r²SCAN": -0.99, "PBEsol": -0.52, "RPBE": -0.43, "optB86b-vdW": -0.53}, {"member": "Ni₂Si (Si site)", "r²SCAN": 2.67, "PBEsol": 2.88, "RPBE": 2.4, "optB86b-vdW": 2.52}, {"member": "Ni₃Si (Si site)", "r²SCAN": 3.0, "PBEsol": 3.2, "RPBE": 2.73, "optB86b-vdW": 2.83}, {"member": "ZrSi₂ (Si site)", "r²SCAN": -0.27, "PBEsol": 0.02, "RPBE": -0.22, "optB86b-vdW": -0.12}, {"member": "NbSi₂ (Si site)", "r²SCAN": 1.37, "PBEsol": 1.53, "RPBE": 1.24, "optB86b-vdW": 1.31}, {"member": "MoSi₂ (Si site)", "note": "Its own record lists a doubt.", "r²SCAN": 3.18, "PBEsol": 3.2, "RPBE": 2.84, "optB86b-vdW": 2.92}, {"member": "Mo₃Si (Si site)", "r²SCAN": 1.11, "PBEsol": 1.26, "RPBE": 0.99}, {"member": "CsCl-type RuSi (Si site)", "r²SCAN": 2.9, "PBEsol": 3.12, "RPBE": 2.8, "optB86b-vdW": 2.84}, {"member": "RhSi (Si site)", "note": "Its own record lists a doubt.", "r²SCAN": 3.74, "PBEsol": 3.91, "RPBE": 3.47, "optB86b-vdW": 3.58}, {"member": "Pd₂Si (Si site)", "r²SCAN": 2.94, "PBEsol": 3.67, "RPBE": 2.77, "optB86b-vdW": 3.2}, {"member": "TaSi₂ (Si site)", "r²SCAN": 0.93, "PBEsol": 1.1, "RPBE": 0.77, "optB86b-vdW": 0.88}, {"member": "WSi₂ (Si site)", "note": "Its own record lists a doubt.", "r²SCAN": 2.75, "PBEsol": 2.76, "RPBE": 2.38, "optB86b-vdW": 2.5}]}, {"quantity": "the migration barrier of the guest and a vacancy as a pair, along the easiest direction, in eV"}, {"quantity": "the activation energy at a fixed concentration of vacancies, in eV"}, {"quantity": "the binding energy of the lowest pair of the guest and a vacancy, positive where they attract, in eV"}]}